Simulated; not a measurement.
{"formula": "SrMg3Pd", "space_group": "Pm-3m", "property": "relaxed structure and formation energy", "method": {"name": "r²SCAN", "program": "dft", "known_error": "On alloys and other crystals with few anions or none in our tests, it missed measured formation enthalpies by 0.05 eV per atom and volumes by 1.5% on average. Its competing phases and elements may have used any of our builds. Put on one zero, their energies agreed within 0.13 meV per atom in nine of ten, but about one magnetic run in fifty ended in another state."}, "notes": ["A learned potential took the relaxation's first steps, and DFT finished it. No distortion of lower symmetry was looked for, except any that an order of spins or orbitals brings, so the crystal may be unstable against one.", "The hull is built from a list of measured and predicted phases of these elements, in the same method. Most of those were relaxed by a learned potential and then loosely by DFT, which in a few left the potential's cell as it was.", "In our tests the cohesive energies of 22 transition metals missed by 0.4 eV per atom on average, and a compound carries its elements' errors in proportion.", "The states at the Fermi level are averaged over about 0.1 eV.", "The formation energy is relative to fcc Sr (ferromagnetic in r²SCAN, unlike the real metal; the moments lower that metal by about 8 meV per Sr atom), hcp Mg and fcc Pd (ferromagnetic in r²SCAN, unlike the real metal; the moments lower that metal by about 10 meV per Pd atom).", "Our list of phases has no other structure of this formula, so none was compared."], "caution": "Some of these results are doubtful; see the notes after them.", "structure": {"cell": {"a": 5.108}, "sites": [["Sr", "1a", 0, 0, 0], ["Mg", "3c", 0, 0.5, 0.5], ["Pd", "1b", 0.5, 0.5, 0.5]], "relaxed_in": "r²SCAN", "before_relaxation": {"source": "a calculated one from the Alexandria database", "space_group": "Pm-3m", "cell": {"a": 5.138}, "sites": [["Sr", "1a", 0, 0, 0], ["Mg", "3c", 0, 0.5, 0.5], ["Pd", "1b", 0.5, 0.5, 0.5]]}}, "values": {"formation_energy_eV_per_atom": -0.298, "energy_above_hull_meV_per_atom": 73, "cohesive_energy_eV_per_atom": 2.5, "band_gap_eV": 0.0, "states_at_fermi_level_per_eV_per_atom": 0.61, "unenhanced_sommerfeld_coefficient_mJ_per_K2_per_mol_of_atoms": 1.44, "density_g_per_cm3": 3.33, "volume_Å3_per_atom": 26.65, "magnetic_order": "ferromagnetic", "kind_of_order_is_decided_in_this_method": true, "net_moment_μB_per_formula_unit": 0.36, "dimensions_of_bonding": 3, "is_polar": false, "nearest_neighbours_Å": {"Mg–Pd": 2.55, "Sr–Mg": 3.61}, "neighbours": {"Sr": "12 Mg at 3.61 Å [cuboctahedron]", "Mg": "2 Pd at 2.55 Å (180° apart), 4 Sr at 3.61 Å and 8 Mg at 3.61 Å", "Pd": "6 Mg at 2.55 Å [octahedron]"}, "lowest_mixture_of_other_formulas": [{"formula": "SrMg2Pd", "space_group": "Cmcm", "share_of_atoms": 0.48, "formation_energy_eV_per_atom": -0.445, "structure_is_from": "the Materials Project"}, {"formula": "Mg5Pd2", "space_group": "P6_3/mmc", "share_of_atoms": 0.28, "formation_energy_eV_per_atom": -0.468, "structure_is_from": "the Materials Project"}, {"formula": "SrMg2", "space_group": "P6_3/mmc", "share_of_atoms": 0.24, "formation_energy_eV_per_atom": -0.111, "structure_is_from": "the Materials Project"}], "energy_above_that_mixture_meV_per_atom": 73}, "notes_on_the_results": {"notes": ["DFT often gives a metal weak moments that the real one lacks, so this one's may not be real."]}, "run_times": {"relaxation_and_ground_state": ["The learned potential PET-MAD, first guess at the structure, which DFT may not use (5 atoms): 8 s on 4 vCPUs (AMD EPYC).", "r²SCAN single point, 9 runs: from 7 s (5 atoms, 256 k-points, light settings) to 48 s (10 atoms, 128 k-points, spin-polarised, light settings) on 4 vCPUs (Intel Xeon), summing to 3.0 min.", "r²SCAN relaxation (5 atoms, 250 k-points, 2 steps): 9 s on 4 vCPUs (Intel Xeon).", "r²SCAN single point with band energies (5 atoms, 686 k-points, bands at 78 k-points, spin-polarised): 28 s on 4 vCPUs (Intel Xeon).", "Together these used 15 vCPU-minutes."]}}